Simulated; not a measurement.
{"series": "Capture at the (-3/-4) level of P on a cation's site, in several hosts", "what_changes": "the host", "about": "These values are gathered from the members' own records, and the series may have further members that aren't given here. A pair of members is compared in the methods that have both. The methods disagree on it if two put it in opposite orders, each by more than any stated margin, and it's otherwise too close to tell if one is within that margin. Signs are counted likewise. A percentage is null where the mean size is within the margin. Agreement between methods doesn't show that they're right.", "quantities": [{"quantity": "the level above the valence band, in eV", "methods_and_checks": ["DFT, in supercells of 120 to 224 sites, with the screened hybrid HSE06, r²SCAN with 1/ε∞ of exact exchange (DD-r²SCAN), the middle-range hybrid HISS and plain r²SCAN. Each has its own band edges and its own curves, along the line between the two charges' minima. A small v is a vacancy. HSE06's levels passed their lab check, missing 55 measured ones, mostly in Si, Ge and GaN, by 0.13 eV on average (10% of the gap), while HISS's and r²SCAN's failed it. HSE06's differences within a host missed by 0.14 eV, nearly their own mean size, its only three in oxides were about 0.4 eV too shallow, and no gate oxide or silicon nitride was checked."], "members": [{"member": "P_Al in wurtzite AlN", "note": "-3 is never the stable charge. Its own record has further notes. It's outside the gap in r²SCAN.", "HSE06": 5.46, "DD-r²SCAN": 6.04, "HISS": 5.98, "r²SCAN": 4.98}, {"member": "P_Al in α-Al₂O₃", "note": "-3 is never the stable charge. Its own record has further notes.", "HSE06": 7.09, "DD-r²SCAN": 8.21, "HISS": 7.76, "r²SCAN": 6.39}], "agreement": {"margin": 0.03, "all methods": {"on_each_member's_sign": {"agree": 2, "disagree": 0}, "on_each_pair's_order": {"agree": 1, "disagree": 0}}, "DD-r²SCAN against HSE06": {"on_each_member's_sign": {"agree": 2, "disagree": 0}, "on_each_pair's_order": {"agree": 1, "disagree": 0}, "mean_difference": 0.85, "mean_absolute_difference_as_percent_of_the_mean_size": 13.5, "mean_absolute_difference_in_changes_between_members_as_percent_of_their_mean_size": 33.1}, "HISS against HSE06": {"on_each_member's_sign": {"agree": 2, "disagree": 0}, "on_each_pair's_order": {"agree": 1, "disagree": 0}, "mean_difference": 0.595, "mean_absolute_difference_as_percent_of_the_mean_size": 9.5, "mean_absolute_difference_in_changes_between_members_as_percent_of_their_mean_size": 9.2}, "r²SCAN against HSE06": {"on_each_member's_sign": {"agree": 2, "disagree": 0}, "on_each_pair's_order": {"agree": 1, "disagree": 0}, "mean_difference": -0.59, "mean_absolute_difference_as_percent_of_the_mean_size": 9.4, "mean_absolute_difference_in_changes_between_members_as_percent_of_their_mean_size": 13.5}}}, {"quantity": "the mean of the two charges' relaxation energies, in eV", "methods_and_checks": ["DFT, in supercells of 120 to 224 sites, with the screened hybrid HSE06, r²SCAN with 1/ε∞ of exact exchange (DD-r²SCAN), the middle-range hybrid HISS and plain r²SCAN. Each has its own band edges and its own curves, along the line between the two charges' minima. A small v is a vacancy. These missed their lab check: 20 in HSE06, mostly in GaN, were too large by 0.17 eV on average (53% of their mean), as an offset and not a factor, though changes within a host were good to 28%."], "members": [{"member": "P_Al in wurtzite AlN", "note": "-3 is never the stable charge. Its own record has further notes.", "HSE06": 0.87, "DD-r²SCAN": 0.91, "HISS": 0.94, "r²SCAN": 0.81}, {"member": "P_Al in α-Al₂O₃", "note": "-3 is never the stable charge. Its own record has further notes.", "HSE06": 1.87, "DD-r²SCAN": 2.01, "HISS": 2.02, "r²SCAN": 1.84}], "agreement": {"margin": 0.03, "all methods": {"on_each_member's_sign": {"agree": 2, "disagree": 0}, "on_each_pair's_order": {"agree": 1, "disagree": 0}}, "DD-r²SCAN against HSE06": {"on_each_member's_sign": {"agree": 2, "disagree": 0}, "on_each_pair's_order": {"agree": 1, "disagree": 0}, "mean_difference": 0.09, "mean_absolute_difference_as_percent_of_the_mean_size": 6.6, "mean_absolute_difference_in_changes_between_members_as_percent_of_their_mean_size": 10.0}, "HISS against HSE06": {"on_each_member's_sign": {"agree": 2, "disagree": 0}, "on_each_pair's_order": {"agree": 1, "disagree": 0}, "mean_difference": 0.11, "mean_absolute_difference_as_percent_of_the_mean_size": 8.0, "mean_absolute_difference_in_changes_between_members_as_percent_of_their_mean_size": 8.0}, "r²SCAN against HSE06": {"on_each_member's_sign": {"agree": 2, "disagree": 0}, "on_each_pair's_order": {"agree": 1, "disagree": 0}, "mean_difference": -0.045, "mean_absolute_difference_as_percent_of_the_mean_size": 3.3, "mean_absolute_difference_in_changes_between_members_as_percent_of_their_mean_size": 3.0}}}, {"quantity": "the classical barrier to capturing an electron, in eV, where the level is in the gap and the curves give one under 2.5", "methods_and_checks": ["DFT, in supercells of 120 to 224 sites, with the screened hybrid HSE06, r²SCAN with 1/ε∞ of exact exchange (DD-r²SCAN), the middle-range hybrid HISS and plain r²SCAN. Each has its own band edges and its own curves, along the line between the two charges' minima. A small v is a vacancy. These missed their lab check: half of 16 in HSE06 were 0.12 to 2.3 eV where the measured activation energy is under 0.09, so a high one doesn't show that the real capture is slow."], "members": [{"member": "P_Al in wurtzite AlN", "note": "-3 is never the stable charge. Its own record has further notes.", "DD-r²SCAN": 0.03, "HISS": 0.03}, {"member": "P_Al in α-Al₂O₃", "note": "-3 is never the stable charge. Its own record has further notes.", "DD-r²SCAN": 0.0, "HISS": 0.03}]}]}